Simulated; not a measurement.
{"formula": "Y2CS", "space_group": "R3m", "property": "relaxed structure and formation energy", "method": {"name": "r²SCAN", "program": "dft", "known_error": "On compounds other than oxides and halides in our tests, it missed measured formation enthalpies by 0.06 eV per atom and volumes by 1.6% on average. Its competing phases and elements may have used any of our builds. Put on one zero, their energies agreed within 0.13 meV per atom in nine of ten, but about one magnetic run in fifty ended in another state."}, "notes": ["A learned potential took the relaxation's first steps, and DFT finished it. No distortion of lower symmetry was looked for, except any that an order of spins or orbitals brings, so the crystal may be unstable against one.", "The hull is built from a list of measured and predicted phases of these elements, in the same method. Most of those were relaxed by a learned potential and then loosely by DFT, which in a few left the potential's cell as it was.", "In our tests the cohesive energies of 22 transition metals missed by 0.4 eV per atom on average, and a compound carries its elements' errors in proportion.", "A label such as Y1 counts that element's sites, in the structure's order.", "The formation energy is relative to hcp Y (ferromagnetic in r²SCAN, unlike the real metal; the moments lower that metal by about 40 meV per Y atom), graphite and orthorhombic S₈."], "caution": "Some of these results are doubtful; see the notes after them.", "structure": {"cell": {"a": 3.681, "c": 19.599}, "sites": [["Y", "3a", 0, 0, 0], ["Y", "3a", 0, 0, 0.1951], ["C", "3a", 0, 0, 0.5966], ["S", "3a", 0, 0, 0.7657]], "relaxed_in": "r²SCAN", "before_relaxation": {"source": "a calculated one from the Alexandria database", "space_group": "R3m", "cell": {"a": 3.688, "c": 19.647}, "sites": [["Y", "3a", 0, 0, 0], ["Y", "3a", 0, 0, 0.1949], ["C", "3a", 0, 0, 0.5966], ["S", "3a", 0, 0, 0.7655]]}}, "values": {"formation_energy_eV_per_atom": -1.45, "energy_above_hull_meV_per_atom": 90, "cohesive_energy_eV_per_atom": 6.15, "band_gap_eV": 0.66, "gap_is_direct": true, "least_direct_gap_eV": 0.66, "density_g_per_cm3": 4.81, "volume_Å3_per_atom": 19.17, "magnetic_order": "none", "dimensions_of_bonding": 3, "is_polar": true, "nearest_neighbours_Å": {"Y–C": 2.51, "Y–S": 2.84}, "neighbours": {"Y1": "3 C at 2.53 Å, 3 S at 2.88 Å and 9 Y (3 at 3.44 and 6 at 3.68 Å) [YC₃S₃ trigonal prism]", "Y2": "3 C at 2.51 Å, 3 S at 2.84 Å and 9 Y (3 at 3.44 and 6 at 3.68 Å) [YC₃S₃ octahedron, angles 81 to 94°]", "C": "6 Y (3 at 2.51 and 3 at 2.53 Å)", "S": "6 Y (3 at 2.84 and 3 at 2.88 Å)"}, "lowest_mixture_of_other_formulas": [{"formula": "Y3CS2", "space_group": "C2/m", "share_of_atoms": 0.625, "formation_energy_eV_per_atom": -1.829, "structure_is_by_analogy": true}, {"formula": "Y6C3S2", "space_group": "C2/m", "share_of_atoms": 0.229, "formation_energy_eV_per_atom": -1.234, "structure_is_from": "Alexandria"}, {"formula": "Y3C4", "space_group": "P4/mnc", "share_of_atoms": 0.146, "formation_energy_eV_per_atom": -0.475, "structure_is_from": "the Materials Project"}], "energy_above_that_mixture_meV_per_atom": 46}, "notes_on_the_results": {"notes": ["With a gap as narrow as this crystal's, r²SCAN can put the wrong valley lowest, as it does in Ge.", "Through its 3 C and 3 S, each Y shares a face with 1 Y, edges with 9 Y, and corners with 9 Y (Y–C/S–Y 136 to 179°).", "The crystal lies 90 meV per atom above another structure of this formula, one from Alexandria in space group R-3m. That structure has a formation energy of −1.540 eV per atom and 19.1 Å³ per atom, and is listed with 4 atoms in its primitive cell. On its own mesh of k-points, that structure's gap is 0.1 eV in r²SCAN (a full calculation, which looks between those k-points, may find it up to 1 eV narrower, or closed).", "No moments survive from a start with parallel spins.", "The band gap is direct, at the zone-boundary point k = (0, 0.5, 1). Here k is in the reciprocal axes of the conventional cell.", "At its size, the gap in r²SCAN is typically 20 to 40% too narrow, by our tests, and can be under half the real one."]}, "run_times": {"relaxation_and_ground_state": ["The learned potential PET-MAD, first guess at the structure, which DFT may not use (4 atoms): 13 s on 4 vCPUs (AMD EPYC).", "r²SCAN single point, 3 runs (4 atoms): from 8 s (108 k-points, spin-polarised) to 9 s (500 k-points) on 4 vCPUs (Intel Xeon), summing to 25 s.", "r²SCAN relaxation (4 atoms, 256 k-points, 5 steps): 9 s on 4 vCPUs (Intel Xeon).", "r²SCAN single point with band energies, 2 runs (4 atoms, 338 k-points): 8 s (bands at 6 k-points) and 14 s (bands at 180 k-points) on 4 vCPUs (Intel Xeon).", "Together these used 4.6 vCPU-minutes."]}}